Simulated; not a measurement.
{"formula": "Ag2MgSiTe4", "space_group": "I-42m", "property": "barrier to an ion's migration", "of": {"ion": "Ag", "charge": 1, "mechanism": "interstitial", "path": "the easiest"}, "method": {"name": "r²SCAN+rVV10 in a supercell, on paths from nudged elastic bands in the learned potential PET-MAD", "program": "The DFT code, with UPET 0.3.1 and ASE 3.30 for the paths", "known_error": "For insulators' own interstitials we have compared only four barriers with measurements, and plain r²SCAN was 0.2 to 0.4 eV too low for F in three fluorites, and 0.06 for Ag in AgBr."}, "notes": ["The barrier is the least energy, above the lowest form of one isolated interstitial, at which the hops that were found join into an endless path. The energy to make the interstitial, its binding to other defects, and zero-point motion are left out.", "The supercell has 64 atoms and repeats every 12.5 Å, with the crystal's lattice held. The interstitial is made by adding Ag⁺, against a uniform background charge, so no polaron goes with it.", "The potential's own figures, the hops' lengths, the neighbours at the saddle and the size corrections come from structures that the learned potential PET-MAD relaxed and DFT didn't. The potential was trained on r²SCAN, and has no notion of charge.", "Each energy has its own size correction, for the strain between the defect and its periodic copies, which the potential finds in a cell of 320 atoms.", "The search follows a limited number of forms and hops, and can miss a lower path.", "Fixed settings of the search for hops, unless a run says otherwise: BFGS relaxes the defect's forms to 0.015 eV/Å or for 150 steps, whichever comes first. Each hop is first relaxed halfway along, in up to 5 of the roomiest ways past the atoms in between. Only hops that may bear on a barrier, and a few more, get a band, by one of those ways. Another way gets one only if its middle lies below that band's top, so a lower way can be missed. A band starts with 5 to 9 images between its ends, and has springs of 1 eV/Å² and the improved tangent. FIRE moves it to 0.3 eV/Å or for 25 steps, and then, with its top image climbing and looser limits for the others, to 0.04 eV/Å or for 80 steps. A band that passes a resting place is split there. A top image that hasn't settled is then moved on its own, by BFGS. A hop is given up if its ends relax to other places, if over 0.12 eV/Å is left on its top image, or if an atom jumps over 2.2 Å between images. In a larger cell BFGS relaxes each form and saddle to 0.01 eV/Å or for 110 steps, with a saddle kept from moving along its unstable mode, or along its band if none is found. It counts as lost there if its fastest atom's distance to one of its 4 nearest neighbours changes by over 0.3 Å. Any band still running 120 minutes into the search is stopped, and so is any relaxation at 180 minutes.", "Fixed settings of the denser bands in PET-MAD: up to 12 hops that still have no saddle, and may decide the easiest path or the barrier that was asked for, get such bands from two starts, and keep the lower. Those have 7 to 35 images between their ends, whatever number the run has set, and springs of 5 eV/Å². FIRE moves them whole for up to 250 steps, and only then do their top images climb, by BFGS. They are given up 220 minutes into the search, and in this potential the search's other two limits on time are 180 minutes longer than usual.", "Fixed settings of DFT's correction of a hop: it takes up to 10 quasi-Newton steps, which start from the potential's force constants and move no atom over 0.2 Å. They end once the next is predicted to change the energy by under 0.02 eV, or 0.06 after the last that is allowed, and that change is added. A saddle whose first forces reach 0.15 eV/Å (rms) is also tested by a step off it, if any step is left.", "The values leave out spin–orbit coupling.", "The remaining notes are on the crystal's structure and ground state.", "r²SCAN+rVV10 puts Cu's and Ag's filled d levels too high, so such a compound's gap is typically 0.6 to 1.1 eV too narrow, and can close.", "With spin–orbit coupling a gap in r²SCAN+rVV10 is usually too narrow, so it needn't be nearer the real one than the gap without."], "caution": "Some of these results are doubtful; see the notes after them.", "structure": {"cell": {"a": 6.27, "c": 12.535}, "sites": [["Ag", "4d", 0, 0.5, 0.25], ["Mg", "2a", 0, 0, 0], ["Si", "2b", 0, 0, 0.5], ["Te", "8i", 0.2297, 0.2297, 0.3799]], "relaxed_in": "r²SCAN+rVV10", "starting_structure": "a calculated one, made by putting other elements into a structure from the Materials Project or the Crystallography Open Database and relaxing it with the learned potential PET-OMat"}, "values": {"barrier_eV": 0.2, "path_crosses_the_crystal": "in the ab plane", "hops_calculated_in_DFT": [{"between": "form A and form B", "length_Å": 2.7, "saddle_above_the_lowest_form_eV": 0.2}], "energy_above_the_lowest_form_eV": {"form A": 0.0, "form B": 0.05}, "neighbours_of_the_moving_ion": {"at_the_limiting_saddle": "3 Te at 2.72 to 2.78 Å, 1 Mg at 2.74 Å and 1 Ag at 2.72 Å", "nearest_other_atom_there": "Si at 2.88 Å", "nearest_Te_there_had_they_not_moved": "2.54 to 2.66 Å"}, "size_correction_in_the_barrier_eV": 0.0, "by_the_learned_potential_alone": {"barrier_eV": 0.28, "energies_along_the_limiting_hop_without_size_correction_eV": [0.0, 0.08, 0.21, 0.28, 0.24, 0.15, 0.12], "limiting_hop_bows_by_Å": 0.0}}, "ground_state": {"method": "r²SCAN+rVV10", "program": "dft", "energy_above_hull_meV_per_atom": 30, "magnetic_order": "none"}, "notes_on_the_results": {"notes": ["As the potential relaxes it, without DFT, the interstitial can rest in several forms. Form A is at (0.00, 0.50, 0.50), with 4 Te at 2.84 Å, 2 Mg at 3.14 to 3.18 Å, 2 Si at 3.26 Å and 2 Ag at 2.99 Å. Form B, which is 0.12 eV higher, is at (0.23, 0.23, 0.13), with 1 Mg at 2.84 Å, 1 Si at 2.94 Å, 6 Te at 3.10 to 3.23 Å and 2 Ag at 2.77 Å. Form C, which is 0.24 eV higher, is at (0.50, 0.50, 0.26), with 4 Te at 2.87 to 2.91 Å, 1 Mg at 3.12 Å, 1 Si at 3.45 Å and 4 Ag at 3.01 Å. Form D, which is 0.31 eV higher, is a pair of Ag atoms 2.80 Å apart, in place of one on a site of Ag.", "For the lowest interstitial, the limiting saddle and the other form, DFT's energy is that of a structure which the potential relaxed and DFT didn't, since DFT's forces on it were already small.", "On the potential's interstitial and saddle, r²SCAN+rVV10 found forces of 0.04 eV/Å (rms), for which the change from relaxing, under 0.02 eV, was only estimated.", "Of 14 candidate hops, the potential has a finished band for 9. The search dropped 3 of the 14 beforehand, for lying over about 5 eV halfway or for sliding to another resting place. With no correction for the cell's size, it has the limiting hop's top at 0.28 eV. The lowest hops that this calculation left to the potential are one from form B to form D, in which 2 atoms move together, by 1.54 and 0.95 Å, with its top at 0.30 eV; one from form B to form B, in which 2 atoms move together, by 2.68 and 2.68 Å, at 0.33 eV; one from form B to form C, of 2.51 Å along ⟨221⟩, at 0.41 eV. Those with no finished band include one from form B to form C, of 2.89 Å along ⟨221⟩, whose roughly relaxed middle lies at 0.46 eV.", "Joining hops into one network in all three directions takes 0.24 eV, by a calculation that rests partly on structures which only the potential relaxed.", "In the supercell the potential has 0.28 eV for the saddle that limits its own easiest path, and on the same structures, with no atom moved, a second potential, PET-OMat, has 0.23 eV."]}, "run_times": {"this_property": ["The learned potential PET-MAD, relaxations and nudged elastic bands for an interstitial's hops, then single points of the smaller cell in PET-OMat (65 atoms, at least 9 paths, minima and saddles relaxed again with 321 atoms): 8.7 min on 16 vCPUs (AMD EPYC).", "The learned potential PET-MAD, finite-difference Hessian to precondition DFT's steps, 3 runs (65 atoms): 35 to 37 s each on 4 vCPUs (Intel Xeon), summing to 1.8 min.", "r²SCAN+rVV10 single point, 3 runs (65 atoms, 4 k-points, charged cell): 19 to 26 s each on 16 vCPUs (AMD EPYC), summing to 67 s.", "Together these used 2.7 vCPU-hours."]}}